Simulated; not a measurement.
{"formula": "CeSb", "space_group": "Fm-3m", "property": "a calculation that gave no result", "of": {"calculation": "magnetocrystalline anisotropy", "settings": {"functional": "r2SCAN", "self-consistent": false}}, "method": {"name": "magnetocrystalline anisotropy, for the crystal as relaxed in r²SCAN+rVV10", "program": "dft"}, "notes": ["The remaining notes are on the crystal's structure and ground state.", "r²SCAN leaves the 4f electron of trivalent Ce at the Fermi level, which can make an insulator a metal. A partly filled 4f shell has several states in r²SCAN, and a calculation can end in one that is up to 0.1 eV per atom above the lowest.", "r²SCAN+rVV10 can give a metal moments that are too large, or that the real one lacks, and can choose the wrong order."], "caution": "The crystal's structure or ground state is in some doubt; see the notes after the results.", "structure": {"cell": {"a": 6.451}, "sites": [["Ce", "4a", 0, 0, 0], ["Sb", "4b", 0.5, 0.5, 0.5]], "relaxed_in": "r²SCAN+rVV10", "starting_structure": "a calculated one from the Materials Project"}, "ground_state": {"method": "r²SCAN+rVV10", "program": "dft", "energy_above_hull_meV_per_atom": 0, "magnetic_order": "antiferromagnetic", "kind_of_order_is_decided_in_this_method": false}, "notes_on_the_results": {"notes": ["The anisotropy is not settled, since the spins' response to spin–orbit coupling could not be solved.", "The remaining notes are on the crystal's structure and ground state.", "The magnetic order is undecided, since the lowest states are too close to rank with confidence."]}, "run_times": {"this_calculation": ["r²SCAN single point with force-theorem magnetic anisotropy, stopped by an error (4 atoms, 256 k-points, spin-polarised): 14 s on 16 vCPUs (AMD EPYC)."]}}